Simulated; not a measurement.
{"formula": "Rb3H2I3", "space_group": "P-1", "property": "electric field gradients and quadrupole couplings", "method": {"name": "r²SCAN+rVV10", "program": "dft", "known_error": "In our tests on 74 crystals, 83 quadrupole couplings of various elements lay typically 10% from the measured ones, and within 25% four times in five, though small ones can be far off."}, "notes": ["The gradients are for atoms at rest. Vzz is the tensor's principal value of largest size. A coupling is the size of eQVzz/h, for the isotope's tabulated quadrupole moment Q (Stone, IAEA, INDC(NDS)-0833, 2021). A site's number counts its element's sites in the structure's order.", "Spin–orbit coupling is left out, which can move the gradients at and beside I. In our tests it moved some heavy elements' by next to nothing, and Bi's in Bi₂Se₃ by over half.", "Our tests had no ²H.", "The remaining notes are on the crystal's structure and ground state.", "The gap in r²SCAN+rVV10 is typically 20 to 30% too narrow, by our tests.", "With spin–orbit coupling a gap in r²SCAN+rVV10 is usually too narrow, so it needn't be nearer the real one than the gap without."], "caution": "Some of these results are doubtful; see the notes after them.", "structure": {"cell": {"a": 4.608, "b": 6.563, "c": 10.254, "alpha": 103.07, "beta": 101.54, "gamma": 101.2}, "sites": [["Rb", "1a", 0, 0, 0], ["Rb", "2i", 0.1254, 0.6723, 0.3106], ["H", "2i", 0.5, 0.4507, 0.4728], ["I", "1e", 0.5, 0.5, 0], ["I", "2i", 0.2639, 0.8804, 0.6885]], "relaxed_in": "r²SCAN+rVV10", "starting_structure": "a calculated one from the Alexandria database"}, "values": {"sites": {"Rb1": {"Vzz_1e21_V_per_m2": 3.88, "asymmetry": 0.5, "isotope": "87Rb", "quadrupole_coupling_size_MHz": 12.5, "highest_NQR_line_MHz": 6.51}, "Rb2": {"Vzz_1e21_V_per_m2": 2.34, "asymmetry": 0.75, "isotope": "87Rb", "quadrupole_coupling_size_MHz": 7.55, "highest_NQR_line_MHz": 4.11}, "H": {"Vzz_1e21_V_per_m2": 2.94, "asymmetry": 0.06, "isotope": "2H", "quadrupole_coupling_size_MHz": 0.203, "highest_NQR_line_MHz": 0.155}, "I1": {"Vzz_1e21_V_per_m2": 3.29, "asymmetry": 0.62, "Vzz_axis": "at 58° to its shortest bond (to Rb)", "isotope": "127I", "quadrupole_coupling_size_MHz": 54.7, "highest_NQR_line_MHz": 15.4}, "I2": {"Vzz_1e21_V_per_m2": -2.54, "asymmetry": 0.86, "Vzz_axis": "at 38° to the line to its nearest atom, an H", "isotope": "127I", "quadrupole_coupling_size_MHz": 42.3, "highest_NQR_line_MHz": 11.4}}}, "ground_state": {"method": "r²SCAN+rVV10", "program": "dft", "energy_above_hull_meV_per_atom": 42, "magnetic_order": "none"}, "notes_on_the_results": {"notes": ["By Löwdin's projections, I1's p orbital along the axis of Vzz holds 1.91 electrons, and the two across it 1.92 each on average; I2's p orbital along the axis of Vzz holds 1.92 electrons, and the two across it 1.91 each on average. These counts move charge from anions to cations, so they compare only between sites with like neighbours, and to about 0.03 electron. In our tests an imbalance of under 0.2 electron followed the gradient poorly.", "Where the asymmetry is near 1, Vzz's sign and axis say little."]}, "run_times": {"this_property": ["r²SCAN+rVV10 single point with electric field gradients (8 atoms, 140 k-points): 14 s on 16 vCPUs (Intel Xeon).", "r²SCAN+rVV10 single point (8 atoms, 140 k-points): 13 s on 16 vCPUs (Intel Xeon).", "Together these used 7.2 vCPU-minutes."]}}